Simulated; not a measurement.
{"title": "Solution and diffusion of S in amorphous TiSi", "host": "amorphous TiSi", "guest": "S", "method": "Plane-wave PAW DFT in VASP 6.6.1, as means over periodic cells of 100 to 120 atoms that learned potentials quenched. The learned potential PET-MAD-S 1.6 mapped the guest's sites and hops. r²SCAN chose among them, and relaxed the lowest site and the highest saddle. PBEsol and RPBE are single points on those structures, scaled to their own volumes of the host, and may themselves prefer others. The searches, relaxations and vibrations used 400 eV, the k-point (¼, ¼, ¼), Gaussian smearing of 0.15 eV and, for most elements, cheaper PAW files. The final single points used 500 eV, a shifted 2×2×2 mesh and smearing of 0.1 eV, extrapolated to none, with the files Si, S_h, Ti_sv. Atoms were moved without spin. r²SCAN's final run was repeated from starting moments for the glass alone, and for another structure if that or a rough test of its own gained over 0.01 eV. The lower counts, and the other methods have no spin. r²SCAN favours moments, so a few μB in a cell needn't mean that the real glass is magnetic. The potential's own forces on the glass alone were subtracted from it, and we added weak springs against the glass's rearrangements, which it puts too low. Sites and tops were ranked by DFT's single points, less the potential's estimate of their further relaxation, and it also chose the steps of DFT's relaxations. The highest saddle was converged on DFT's forces, has a negative curvature along its mode, and was relaxed to both sides. The energies of the other sites and tops are r²SCAN's single points at structures that the potential relaxed, and so are too high, and can lie over the converged saddle. The chain's neighbours and jumps are all the potential's, and its sample of places is spread evenly over the potential's ranking.", "lab_check": "This sort of case hasn't been checked against measurements. For H in metallic glasses, the same calculation mostly gave barriers that were too high, by 30 to 80%, and too low a D.", "known_errors": "Six cells with H, O or F were repeated in r²SCAN in four ways: on a 3×3×3 mesh, at 600 eV with more exact PAW files, relaxed on the final settings, and in a second program (our DFT code). The activation energy of diffusion moved by at most 0.08 eV or 6%, and the solution energy by at most 0.03 eV or 14% for H, and 0.11 eV or 3% for O and F. The search can err by more. A harder map, from another seed, changed neither energy in three cells with H. In six with O or F it left the solution energy alone, and changed the activation energy by −7 to +3%, or once by −13% through a fall of the glass's own. In three with Cl it moved the solution energy by −0.9 to +0.2 eV (up to 70%), and the activation energy by −8 to +39%. Relaxing four more sites in DFT gave a lower total energy in 2 of 12 cells with O or F, by 8 and 24% of the activation energy, perhaps through falls of the glass's own. No other guest had these tests. They came before a further search, with the guest in each host atom's place, which a cell names if it had it. Between the cells of one glass, the activation energy of diffusion has a standard deviation of about 15%. The solution energy's is 0.06 eV for H in alloys and 0.2 eV in nitrides and carbides (of a typical 0.4 eV), 0.2 to 0.3 eV for N, O and F (about 10%), 0.3 to 0.4 eV for B, C and Cl (35 to 50%), and 0.2, 0.45 and 0.7 eV for He, S and Ar (about 20%). Br's is 0.7 eV, as large as its typical value. A smaller difference between two hosts may be chance.", "the_host": {"cells": "3 periodic cells with no surface, chosen from four or five for a low energy and no strong Bragg peak, though so small a cell can be partly ordered or demixed. Learned potentials quenched them from the melt (NEP89, under 1 GPa, at about 2, 10 and 30 K/ps). The learned PET-MAD-S 1.6 annealed each briefly and kept whichever of 450 or more local disturbances, swaps of unlike atoms among them, lowered it, and r²SCAN relaxed it to about zero stress, in our DFT code, which also gave its density and modulus. Such a glass can still settle further, and a deposited film can be more porous, less pure or crystalline.", "atoms_in_a_cell": {"Si": 54, "Ti": 54}, "density_g_cm3": 4.21, "rough_bulk_modulus_GPa": 140.0}, "definitions": "The guest is one added, neutral atom in a cell of fixed size. No atom is taken out, so a slow reaction with the film could end lower. Its solution energy is that of the lowest site found, over the glass and one atom's share of triplet S₂ gas, in the same method. The activation energy of permeation is that of the highest saddle on the lowest chain of hops found that repeats without end, in whichever direction is easiest, from the same zero, and can be negative. That of diffusion is the difference of the two. Both are for a dilute guest that has found the lowest site, with no pores, surfaces or other guests, and none of the three includes vibrations. A chain restores the glass once in each period, so any easier way that leaves it changed, as by trading places with its atoms, is missed. Sites at which the potential shows that the glass has had a fall of its own aren't used. Where DFT still finds that the glass's moves at the site or the saddle lower it without the guest, that energy counts from the lower glass. The guest's own damage can hide such a fall, and none is taken out of the total energies of the chain and the other places. Vibrations are the guest's own, harmonic, with the host held, and at the saddle the two highest count. All three can be real there, since the unstable mode also moves the host. A zero-point term is to be added to its energy. D can be off by several orders of magnitude, and by most when cold. It's the chain's mean squared jump times the quantum harmonic rate from the lowest site over the highest saddle, with no tunnelling, no other sites filled and no other saddles. Its mean over the cells is geometric. A partial volume comes from the rise in pressure and the host's rough bulk modulus, and so does the estimated change at a relaxed volume, which isn't included in any value. Neighbours are at most 15% farther than the nearest atom, or 28% once each distance is divided by the sum of the two covalent radii. atoms_near gives the x, y and z from the guest, in Å, of the atoms within 3.4 Å. Charges are Bader's.", "means_over_the_cells": {"solution_energy_eV": {"r²SCAN": -2.21, "PBEsol": -2.62, "RPBE": -1.77}, "activation_energy_of_permeation_eV": {"PBEsol": 0.18, "RPBE": 0.75}, "activation_energy_of_diffusion_eV": {"r²SCAN": 2.86, "PBEsol": 2.8, "RPBE": 2.52}, "zero-point_terms_eV": {"r²SCAN": {"solution_energy": 0.04, "activation_energy_of_permeation": 0.02, "activation_energy_of_diffusion": -0.01}}, "log10_of_D_in_m²_per_s": {"25 °C": {"r²SCAN": -55.1, "PBEsol": -54.1, "RPBE": -49.4, "spread": 5.7}, "100 °C": {"r²SCAN": -45.4, "PBEsol": -44.6, "RPBE": -40.8, "spread": 4.6}, "400 °C": {"r²SCAN": -28.1, "PBEsol": -27.7, "RPBE": -25.6, "spread": 2.5}}, "log10_of_the_ideal_gas's_pressure_in_bar_that_half_fills_the_lowest_site": {"25 °C": {"r²SCAN": -63.8, "PBEsol": -77.9, "RPBE": -49.1, "spread": 28.8}, "100 °C": {"r²SCAN": -49.0, "PBEsol": -60.2, "RPBE": -37.2, "spread": 23.0}, "400 °C": {"r²SCAN": -22.8, "PBEsol": -29.0, "RPBE": -16.3, "spread": 12.8}}}, "methods_agree_on_the_sign_of": {"solution_energy": true, "activation_energy_of_permeation": true}, "methods'_spread_as_a_%_of_the_activation_energy_of_diffusion": 12, "by_cell": {"cell 1": {"search": "On the potential, 220 starts, 100 shakes of the lower sites and 659 rough paths gave sites at 125 places over 1 Å apart, and 70 saddles. No saddles were found to join 21 of the paths that were refined, which count by their highest points. In its further search for the lowest site, 540 starts had the guest in a host atom's place, and that atom in a hole beside it.", "solution_energy_eV": {"r²SCAN": -2.23, "PBEsol": -2.57, "RPBE": -1.72}, "activation_energy_of_permeation_eV": {"PBEsol": 0.33, "RPBE": 0.78}, "activation_energy_of_diffusion_eV": {"r²SCAN": 2.88, "PBEsol": 2.91, "RPBE": 2.5}, "r²SCAN": {"lowest_site": {"neighbours_Å": "Ti 2.39, Ti 2.41, Ti 2.45, Ti 2.46, Ti 2.46, Ti 2.48", "charge_e": -1.5, "cell's_moment_μB": {"with_the_guest": 0.0, "glass_alone": 0.0}, "wavenumbers_per_cm": "270, 312, 333", "partial_volume_Å³": 12.0, "estimated_change_at_a_relaxed_volume_eV": -0.06, "host's_largest_move_Å": "Si 3.50", "without_the_guest": "the glass relaxes to another state, at +1.21 eV on the searches' settings", "atoms_near": "Ti -1.75 -0.02 -1.63; Ti -1.46 -1.55 1.13; Ti 1.73 -0.55 1.65; Ti 0.11 2.31 0.82; Ti 1.20 0.81 -1.99; Ti 0.92 -2.15 -0.83; Si 3.01 -0.48 -0.65; Si -2.64 1.58 0.53"}, "highest_saddle": {"neighbours_Å": "Si 2.20, Ti 2.25, Ti 2.32, Ti 2.33", "charge_e": -1.41, "cell's_moment_μB": {"with_the_guest": 0.0, "glass_alone": 0.0}, "wavenumbers_per_cm": "131, 327, 449", "partial_volume_Å³": 23.8, "estimated_change_at_a_relaxed_volume_eV": -0.2, "host's_largest_move_Å": "Si 0.82", "without_the_guest": "the glass relaxes back", "atoms_near": "Si 0.41 2.14 0.36; Ti -1.09 -1.06 1.65; Ti 0.47 0.86 -2.10; Ti 1.69 -1.56 0.36; Si -1.26 -2.16 -1.25; Si -2.24 1.70 0.10; Si 1.61 -1.42 -2.26; Si 2.82 0.69 -1.29; Ti -2.31 0.29 -2.37; Si 1.03 -0.49 3.17; Si -0.31 -3.32 0.59"}, "total_energies_over_the_lowest_site's_on_the_searches'_settings_eV": {"an_even_sample_of_the_places": [["5 Ti", 1.95], ["2 Si, 4 Ti", 1.96], ["4 Si, 4 Ti", 2.34], ["1 Si, 5 Ti", 2.09], ["2 Si, 3 Ti", 2.37], ["1 Si, 4 Ti", 2.46], ["3 Si, 3 Ti", 2.83], ["2 Si, 4 Ti", 3.52], ["2 Si, 3 Ti", 3.65], ["2 Si, 4 Ti", 4.48]], "one_period_of_the_chain": [{"from": "2 Si, 4 Ti", "site_eV": 2.37, "jump_Å": 2.9, "through": "1 Si, 3 Ti", "converged_saddle_eV": 2.98}, {"from": "2 Si, 4 Ti", "site_eV": 2.22, "jump_Å": 2.2, "through": "2 Si, 3 Ti", "rough_path's_top_eV": 2.88}, {"from": "4 Si, 4 Ti", "site_eV": 2.34, "jump_Å": 1.1, "through": "2 Si, 3 Ti", "rough_path's_top_eV": 2.93}, {"from": "2 Si, 3 Ti", "site_eV": 2.39, "jump_Å": 1.2, "through": "3 Si, 3 Ti", "top_eV": 2.9}, {"from": "1 Si, 6 Ti", "site_eV": 2.16, "jump_Å": 1.2, "through": "2 Si, 3 Ti", "top_eV": 2.91}, {"from": "2 Si, 4 Ti", "site_eV": 2.97, "jump_Å": 1.2, "through": "2 Si, 5 Ti", "top_eV": 2.73}, {"from": "2 Si, 4 Ti", "site_eV": 2.21, "jump_Å": 0.1, "saddle": "none on the potential"}, {"from": "2 Si, 5 Ti", "site_eV": 2.07, "jump_Å": 1.9, "through": "2 Si, 4 Ti", "top_eV": 3.08}, {"from": "1 Si, 4 Ti", "site_eV": 2.4, "jump_Å": 0.2, "through": "2 Si, 4 Ti", "top_eV": 2.59}, {"from": "2 Si, 4 Ti", "site_eV": 2.61, "jump_Å": 2.6, "through": "3 Si, 3 Ti", "converged_saddle_eV": 2.78}, {"from": "1 Si, 5 Ti", "site_eV": 2.6, "jump_Å": 0.1, "saddle": "none on the potential"}, {"from": "3 Si, 5 Ti", "site_eV": 2.71, "jump_Å": 1.6, "through": "2 Si, 3 Ti", "top_eV": 2.94}, {"from": "2 Si, 4 Ti", "site_eV": 2.71, "jump_Å": 1.3, "through": "2 Si, 4 Ti", "top_eV": 2.67}, {"from": "1 Si, 4 Ti", "site_eV": 1.9, "jump_Å": 0.1, "through": "1 Si, 4 Ti", "top_eV": 2.62}, {"from": "1 Si, 4 Ti", "site_eV": 2.15, "jump_Å": 1.2, "through": "1 Si, 4 Ti", "rough_path's_top_eV": 2.29}, {"from": "5 Ti", "site_eV": 1.95, "jump_Å": 1.3, "through": "2 Si, 5 Ti", "rough_path's_top_eV": 1.89}, {"from": "2 Si, 5 Ti", "site_eV": 1.44, "jump_Å": 0.3, "through": "1 Si, 5 Ti", "top_eV": 1.67}, {"from": "1 Si, 5 Ti", "site_eV": 1.29, "jump_Å": 3.2, "through": "1 Si, 3 Ti", "rough_path's_top_eV": 3.24}, {"from": "1 Si, 5 Ti", "site_eV": 2.25, "jump_Å": 0.4, "saddle": "none on the potential"}]}}}, "cell 2": {"search": "On the potential, 220 starts, 100 shakes of the lower sites and 487 rough paths gave sites at 121 places over 1 Å apart, and 52 saddles. No saddles were found to join 16 of the paths that were refined, which count by their highest points. In its further search for the lowest site, 540 starts had the guest in a host atom's place, and that atom in a hole beside it.", "solution_energy_eV": {"r²SCAN": -2.09, "PBEsol": -2.61, "RPBE": -1.67}, "activation_energy_of_permeation_eV": {"r²SCAN": 0.67, "PBEsol": 0.05, "RPBE": 0.82}, "activation_energy_of_diffusion_eV": {"r²SCAN": 2.76, "PBEsol": 2.67, "RPBE": 2.48}, "r²SCAN": {"lowest_site": {"neighbours_Å": "Ti 2.36, Ti 2.39, Ti 2.41, Ti 2.43, Ti 2.50", "charge_e": -1.3, "cell's_moment_μB": {"with_the_guest": 0.0, "glass_alone": 0.0}, "wavenumbers_per_cm": "241, 310, 365", "partial_volume_Å³": 8.3, "estimated_change_at_a_relaxed_volume_eV": -0.03, "host's_largest_move_Å": "Si 2.80", "without_the_guest": "the glass relaxes to another state, at +0.05 eV on the searches' settings", "atoms_near": "Ti 1.36 0.75 1.77; Ti 0.29 -1.92 1.40; Ti -1.87 0.23 -1.51; Ti 1.49 1.14 -1.55; Ti -1.99 0.64 1.37; Si 2.43 -1.42 -0.28; Si -2.37 -1.64 0.21; Si -1.14 2.64 -0.33; Si -1.12 -2.02 -2.13; Si -0.43 2.67 1.93; Si 0.79 -3.08 -1.17"}, "highest_saddle": {"neighbours_Å": "Ti 2.16, Si 2.33, Ti 2.42, Si 2.43, Ti 2.45", "charge_e": -1.43, "cell's_moment_μB": {"with_the_guest": 0.0, "glass_alone": 0.0}, "wavenumbers_per_cm": "37i, 275, 419", "partial_volume_Å³": 12.3, "estimated_change_at_a_relaxed_volume_eV": -0.06, "host's_largest_move_Å": "Si 1.03", "without_the_guest": "the glass relaxes back", "atoms_near": "Ti 0.89 0.14 -1.96; Si -1.61 -1.42 0.91; Ti 1.94 0.42 1.39; Si -0.46 1.39 1.93; Ti -2.19 -0.05 -1.11; Si 1.20 -2.09 1.30; Ti -0.15 -2.51 -1.18; Si -1.04 2.19 -1.38; Ti 1.29 2.78 -0.20"}, "total_energies_over_the_lowest_site's_on_the_searches'_settings_eV": {"an_even_sample_of_the_places": [["1 Si, 7 Ti", 1.24], ["2 Si, 5 Ti", 1.59], ["2 Si, 5 Ti", 1.73], ["1 Si, 3 Ti", 2.05], ["3 Si, 5 Ti", 2.45], ["2 Si, 4 Ti", 2.46], ["1 Si, 5 Ti", 2.94], ["3 Si, 3 Ti", 2.94], ["3 Si, 3 Ti", 3.52], ["5 Ti", 3.84]], "one_period_of_the_chain": [{"from": "1 Si, 5 Ti", "site_eV": 2.11, "jump_Å": 2.3, "through": "2 Si, 3 Ti", "converged_saddle_eV": 2.87}, {"from": "2 Si, 5 Ti", "site_eV": 2.95, "jump_Å": 0.7, "saddle": "none on the potential"}, {"from": "2 Si, 5 Ti", "site_eV": 2.45, "jump_Å": 0.3, "through": "2 Si, 5 Ti", "top_eV": 2.56}, {"from": "1 Si, 5 Ti", "site_eV": 2.53, "jump_Å": 1.4, "through": "1 Si, 4 Ti", "top_eV": 2.53}, {"from": "1 Si, 4 Ti", "site_eV": 2.14, "jump_Å": 0.8, "through": "2 Si, 4 Ti", "top_eV": 2.22}, {"from": "1 Si, 5 Ti", "site_eV": 2.05, "jump_Å": 0.9, "through": "1 Si, 5 Ti", "top_eV": 2.11}, {"from": "1 Si, 6 Ti", "site_eV": 2.0, "jump_Å": 0.5, "saddle": "none on the potential"}, {"from": "1 Si, 6 Ti", "site_eV": 2.26, "jump_Å": 3.0, "through": "1 Si, 5 Ti", "top_eV": 2.92}, {"from": "2 Si, 5 Ti", "site_eV": 1.69, "jump_Å": 0.9, "through": "1 Si, 4 Ti", "top_eV": 1.65}, {"from": "1 Si, 5 Ti", "site_eV": 1.38, "jump_Å": 0.1, "through": "1 Si, 5 Ti", "top_eV": 1.36}, {"from": "1 Si, 5 Ti", "site_eV": 1.01, "jump_Å": 2.3, "through": "5 Ti", "top_eV": 1.68}, {"from": "7 Ti", "site_eV": 0.93, "jump_Å": 1.3, "through": "4 Ti", "rough_path's_top_eV": 1.91}, {"from": "1 Si, 5 Ti", "site_eV": 1.69, "jump_Å": 1.7, "through": "5 Ti", "rough_path's_top_eV": 1.72}, {"from": "1 Si, 6 Ti", "site_eV": 1.18, "jump_Å": 0.1, "through": "1 Si, 5 Ti", "top_eV": 1.25}, {"from": "1 Si, 5 Ti", "site_eV": 1.28, "jump_Å": 2.3, "through": "1 Si, 4 Ti", "rough_path's_top_eV": 2.6}, {"from": "5 Ti", "site_eV": 1.48, "jump_Å": 2.8, "through": "1 Si, 4 Ti", "rough_path's_top_eV": 2.47}, {"from": "1 Si, 4 Ti", "site_eV": 2.46, "jump_Å": 3.0, "through": "2 Si, 4 Ti", "rough_path's_top_eV": 2.71}, {"from": "1 Si, 6 Ti", "site_eV": 2.21, "jump_Å": 1.2, "through": "1 Si, 4 Ti", "top_eV": 2.56}, {"from": "1 Si, 4 Ti", "site_eV": 2.51, "jump_Å": 0.9, "through": "1 Si, 4 Ti", "top_eV": 2.9}, {"from": "1 Si, 5 Ti", "site_eV": 2.06, "jump_Å": 0.1, "saddle": "none on the potential"}, {"from": "1 Si, 5 Ti", "site_eV": 2.24, "jump_Å": 2.5, "through": "2 Si, 6 Ti", "top_eV": 3.01}, {"from": "2 Si, 5 Ti", "site_eV": 2.42, "jump_Å": 2.0, "through": "2 Si, 4 Ti", "rough_path's_top_eV": 2.55}, {"from": "1 Si, 5 Ti", "site_eV": 1.64, "jump_Å": 0.5, "through": "1 Si, 5 Ti", "top_eV": 1.57}, {"from": "1 Si, 5 Ti", "site_eV": 1.48, "jump_Å": 0.2, "through": "1 Si, 5 Ti", "top_eV": 1.41}, {"from": "1 Si, 5 Ti", "site_eV": 1.29, "jump_Å": 0.1, "through": "1 Si, 5 Ti", "top_eV": 1.45}, {"from": "1 Si, 5 Ti", "site_eV": 1.5, "jump_Å": 3.7, "through": "3 Si, 3 Ti", "converged_saddle_eV": 2.83}, {"from": "1 Si, 5 Ti", "site_eV": 2.47, "jump_Å": 0.1, "through": "1 Si, 5 Ti", "top_eV": 2.4}, {"from": "2 Si, 5 Ti", "site_eV": 2.34, "jump_Å": 1.0, "through": "2 Si, 4 Ti", "top_eV": 2.46}]}}}, "cell 3": {"search": "On the potential, 220 starts, 100 shakes of the lower sites and 441 rough paths gave sites at 107 places over 1 Å apart, and 48 saddles. No saddles were found to join 25 of the paths that were refined, which count by their highest points. In its further search for the lowest site, 540 starts had the guest in a host atom's place, and that atom in a hole beside it.", "solution_energy_eV": {"r²SCAN": -2.3, "PBEsol": -2.69, "RPBE": -1.92}, "activation_energy_of_permeation_eV": {"PBEsol": 0.15, "RPBE": 0.66}, "activation_energy_of_diffusion_eV": {"r²SCAN": 2.94, "PBEsol": 2.84, "RPBE": 2.58}, "r²SCAN": {"lowest_site": {"neighbours_Å": "Ti 2.28, Ti 2.30, Ti 2.38, Ti 2.50, Ti 2.54, Ti 2.69, Ti 2.72", "charge_e": -1.56, "cell's_moment_μB": {"with_the_guest": 0.0, "glass_alone": 0.0}, "wavenumbers_per_cm": "196, 329, 433", "partial_volume_Å³": 19.8, "estimated_change_at_a_relaxed_volume_eV": -0.14, "host's_largest_move_Å": "Si 2.91", "without_the_guest": "the glass relaxes to another state, at +0.78 eV on the searches' settings", "atoms_near": "Ti 1.59 -1.40 -0.84; Ti -1.08 1.89 0.73; Ti -0.43 -1.09 2.07; Ti 1.64 1.43 -1.24; Ti -1.94 -1.56 -0.49; Ti -1.10 0.28 -2.44; Ti 1.91 1.13 1.57; Si -0.46 2.73 -1.72; Si 1.31 -0.15 -3.12"}, "highest_saddle": {"neighbours_Å": "Ti 2.26, Si 2.29, Ti 2.33, Ti 2.39, Ti 2.51, Ti 2.83", "charge_e": -1.52, "cell's_moment_μB": {"with_the_guest": 0.0, "glass_alone": 0.0}, "wavenumbers_per_cm": "35, 293, 415", "partial_volume_Å³": 24.4, "estimated_change_at_a_relaxed_volume_eV": -0.2, "host's_largest_move_Å": "Si 1.41", "without_the_guest": "the glass relaxes back", "atoms_near": "Ti 0.27 1.87 -1.24; Si 0.63 -1.70 1.41; Ti -1.78 -1.41 0.55; Ti 1.32 1.33 1.50; Ti -0.16 -0.80 -2.37; Si -2.28 0.36 -1.43; Ti -2.12 1.55 1.05; Ti 2.75 -1.38 -0.19; Ti -0.65 -0.20 3.23"}, "total_energies_over_the_lowest_site's_on_the_searches'_settings_eV": {"an_even_sample_of_the_places": [["6 Ti", 0.99], ["4 Ti", 2.09], ["1 Si, 5 Ti", 1.74], ["2 Si, 5 Ti", 1.6], ["1 Si, 4 Ti", 2.26], ["1 Si, 5 Ti", 2.74], ["2 Si, 4 Ti", 3.22], ["2 Si, 4 Ti", 3.06], ["2 Si, 4 Ti", 3.22], ["2 Si, 3 Ti", 3.66]], "one_period_of_the_chain": [{"from": "5 Ti", "site_eV": 0.57, "jump_Å": 4.6, "through": "1 Si, 4 Ti", "converged_saddle_eV": 2.77}, {"from": "6 Ti", "site_eV": 0.66, "jump_Å": 2.2, "through": "5 Ti", "rough_path's_top_eV": 2.56}, {"from": "2 Si, 5 Ti", "site_eV": 2.09, "jump_Å": 2.7, "through": "1 Si, 4 Ti", "rough_path's_top_eV": 2.77}, {"from": "1 Si, 5 Ti", "site_eV": 1.95, "jump_Å": 0.4, "through": "2 Si, 4 Ti", "top_eV": 1.92}, {"from": "2 Si, 4 Ti", "site_eV": 1.81, "jump_Å": 2.7, "through": "1 Si, 3 Ti", "rough_path's_top_eV": 2.44}, {"from": "1 Si, 6 Ti", "site_eV": 1.52, "jump_Å": 0.8, "through": "2 Si, 5 Ti", "top_eV": 2.22}, {"from": "2 Si, 5 Ti", "site_eV": 2.24, "jump_Å": 1.1, "through": "2 Si, 5 Ti", "converged_saddle_eV": 2.76}, {"from": "1 Si, 5 Ti", "site_eV": 1.58, "jump_Å": 1.6, "saddle": "none on the potential"}, {"from": "1 Si, 5 Ti", "site_eV": 0.99, "jump_Å": 0.3, "through": "1 Si, 5 Ti", "top_eV": 1.43}, {"from": "1 Si, 5 Ti", "site_eV": 1.3, "jump_Å": 0.2, "saddle": "none on the potential"}, {"from": "1 Si, 5 Ti", "site_eV": 1.29, "jump_Å": 0.3, "through": "1 Si, 5 Ti", "rough_path's_top_eV": 1.31}, {"from": "1 Si, 5 Ti", "site_eV": 1.49, "jump_Å": 2.5, "through": "1 Si, 3 Ti", "converged_saddle_eV": 2.59}, {"from": "1 Si, 4 Ti", "site_eV": 2.01, "jump_Å": 2.3, "through": "2 Si, 3 Ti", "rough_path's_top_eV": 2.84}, {"from": "2 Si, 5 Ti", "site_eV": 1.97, "jump_Å": 2.5, "through": "1 Si, 3 Ti", "rough_path's_top_eV": 2.65}, {"from": "1 Si, 5 Ti", "site_eV": 0.51, "jump_Å": 0.2, "through": "1 Si, 5 Ti", "top_eV": 1.37}, {"from": "1 Si, 5 Ti", "site_eV": 1.2, "jump_Å": 2.0, "through": "2 Si, 4 Ti", "rough_path's_top_eV": 1.85}, {"from": "2 Si, 5 Ti", "site_eV": 1.62, "jump_Å": 2.0, "through": "2 Si, 5 Ti", "rough_path's_top_eV": 2.02}, {"from": "1 Si, 5 Ti", "site_eV": 2.06, "jump_Å": 0.0, "through": "1 Si, 5 Ti", "top_eV": 2.06}, {"from": "1 Si, 5 Ti", "site_eV": 2.14, "jump_Å": 0.0, "through": "1 Si, 5 Ti", "top_eV": 2.12}, {"from": "1 Si, 5 Ti", "site_eV": 2.08, "jump_Å": 0.1, "saddle": "none on the potential"}, {"from": "1 Si, 5 Ti", "site_eV": 2.05, "jump_Å": 1.6, "through": "2 Si, 4 Ti", "rough_path's_top_eV": 2.65}, {"from": "2 Si, 4 Ti", "site_eV": 2.59, "jump_Å": 1.3, "through": "2 Si, 4 Ti", "rough_path's_top_eV": 2.75}, {"from": "1 Si, 4 Ti", "site_eV": 1.52, "jump_Å": 1.7, "through": "1 Si, 3 Ti", "top_eV": 1.49}, {"from": "5 Ti", "site_eV": 0.75, "jump_Å": 0.1, "through": "5 Ti", "top_eV": 0.89}]}}}}, "doubts": ["Some of these results are doubtful; see the notes after them."], "notes_on_the_results": {"doubts": ["In cell 1, at the lowest site one of the host's Si atoms has moved 3.5 Å, to another place. The search can miss lower sites of that sort, and the way to this one wasn't calculated.", "In cell 1, DFT didn't join one of the chain's converged saddles to both sites of its hop, so that hop may have a higher one.", "In cell 2, at the lowest site one of the host's Si atoms has moved 2.8 Å, to another place. The search can miss lower sites of that sort, and the way to this one wasn't calculated.", "In cell 3, at the lowest site one of the host's Si atoms has moved 2.9 Å, to another place. The search can miss lower sites of that sort, and the way to this one wasn't calculated."]}, "run_times": ["r²SCAN relaxation of the glass alone, in VASP, 3 runs (108 atoms): 544 to 946 s each on 16 vCPUs (AMD EPYC).", "a map of the guest's sites and hops on the learned potential PET-MAD-S 1.6, 3 runs (109 atoms): 4,216 to 8,816 s each on 32 vCPUs (AMD EPYC, Intel Xeon).", "r²SCAN single points, relaxations and vibrations at the guest's sites, in VASP, 6 runs (109 atoms): 1,285 to 4,309 s each on 32 vCPUs (AMD EPYC, Intel Xeon).", "final r²SCAN single point without spin, in VASP, 11 runs (108 to 109 atoms): 1,022 to 1,838 s each on 32 vCPUs (AMD EPYC, Intel Xeon).", "final r²SCAN single point with spin, in VASP, 3 runs (108 atoms): 2,447 to 4,019 s each on 32 vCPUs (AMD EPYC, Intel Xeon).", "r²SCAN single points with and without spin, in VASP, 8 runs (109 atoms): 699 to 1,170 s each on 16 vCPUs (AMD EPYC, Intel Xeon).", "final PBEsol single point without spin, in VASP, 11 runs (108 to 109 atoms): 309 to 676 s each on 32 vCPUs (AMD EPYC, Intel Xeon).", "final RPBE single point without spin, in VASP, 11 runs (108 to 109 atoms): 358 to 837 s each on 32 vCPUs (AMD EPYC, Intel Xeon).", "r²SCAN relaxation of the glass with its guest taken out, in VASP, 21 runs (108 atoms): 882 to 3,936 s each on 16 vCPUs (AMD EPYC, Intel Xeon).", "r²SCAN single points, saddles and vibrations along the guest's chains of hops, in VASP, 3 runs (109 atoms): 20,959 to 35,286 s each on 32 vCPUs (AMD EPYC).", "the guest in the host's atoms' places, on the learned potential PET-MAD-S 1.6, 3 runs (109 atoms): 840 to 944 s each on 32 vCPUs (Intel Xeon).", "r²SCAN single points of the guest's gas or crystal, in VASP (2 atoms): 491 s on 16 vCPUs (AMD EPYC).", "PBEsol single points of the guest's gas or crystal, in VASP (2 atoms): 411 s on 16 vCPUs (AMD EPYC).", "RPBE single points of the guest's gas or crystal, in VASP (2 atoms): 429 s on 16 vCPUs (AMD EPYC)."]}